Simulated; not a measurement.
{"formula": "Hf2RuAu6", "space_group": "C2/m", "property": "band gap", "method": {"name": "HSE06, without phonons or spin–orbit coupling", "program": "dft", "known_error": "In our tests HSE06 closed several narrow gaps, of up to 0.3 eV, and an optical one of 0.75 eV. A zero can also be false where the real crystal has a lower symmetry."}, "values": {"band_gap_eV": 0.0, "band_gap_with_spin_orbit_eV": null}, "structure": {"cell": {"a": 13.064, "b": 3.851, "c": 6.728, "beta": 111.4}, "sites": [["Hf", "4i", 0.4448, 0, 0.7001], ["Ru", "2a", 0, 0, 0], ["Au", "4i", 0.1035, 0, 0.6629], ["Au", "4i", 0.2231, 0, 0.3365], ["Au", "4i", 0.3356, 0, 0.9988]], "relaxed_in": "r²SCAN", "starting_structure": "a calculated one from the Alexandria database"}, "ground_state": {"method": "r²SCAN", "program": "dft", "energy_above_hull_meV_per_atom": 53, "band_gap_eV": 0.0, "band_gap_with_spin_orbit_eV": 0.0, "magnetic_order": "none"}, "notes_on_the_results": {"notes": ["HSE06 with spin–orbit coupling wasn't run, since so plain a metal would have no gap with it either."]}, "run_times": {"this_property": ["HSE06 single point with band energies (9 atoms, 108 k-points, bands at 12 k-points): 79 s on 16 vCPUs (Intel Xeon)."]}}